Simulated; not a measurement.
{"formula": "AgInHfS4", "space_group": "Imma", "property": "electronic permittivity and Born charges", "method": {"name": "HSE06 perturbation theory, with the ions held, on the structure from r²SCAN", "program": "dft", "known_error": "In our tests of HSE06 on 19 crystals without moments, the electronic permittivity was typically 2% from the measured one, and at worst 35% too low."}, "notes": ["The indices and the reflectance, at normal incidence, hold well below the gap and above the vibrations, and the polarisability is by Clausius and Mossotti's relation. A single permittivity is a mean over directions, and the single index and the reflectance follow from the mean electronic permittivity. The principal indices are listed lowest first, and the birefringence is their spread.", "Tensors have x along a and y in the plane of a and b, and a Born tensor is that of the atom at its site's listed position, with a row for each direction of the field. An element's sites are numbered in the structure's order.", "The structure's stability wasn't tested in HSE06.", "The values leave out spin–orbit coupling.", "The remaining notes are on the crystal's structure and ground state.", "r²SCAN puts Cu's and Ag's filled d levels too high, so such a compound's gap is typically 0.6 to 1.1 eV too narrow, and can close."], "caution": "Some of these results are doubtful; see the notes after them.", "structure": {"cell": {"a": 7.488, "b": 7.605, "c": 11.055}, "sites": [["Ag", "4e", 0, 0.25, 0.6219], ["In", "4a", 0, 0, 0], ["Hf", "4c", 0.25, 0.25, 0.25], ["S", "8h", 0, 0.0212, 0.2471], ["S", "8i", 0.2347, 0.25, 0.0169]], "relaxed_in": "r²SCAN", "starting_structure": "a calculated one from the Alexandria database"}, "values": {"electronic_permittivity": 6.91, "refractive_index": 2.63, "principal_refractive_indices": [2.589, 2.6, 2.698], "birefringence": 0.109, "reflectance_below_the_gap": 0.202, "electronic_polarisability_Å3_per_formula_unit": 24.9, "electronic_permittivity_tensor": [[7.28, 0, 0], [0, 6.71, 0], [0, 0, 6.76]], "born_charges_e": [{"site": "Ag", "mean": 1.11, "tensor": [[1.03, 0, 0], [0, 1.2, 0], [0, 0, 1.11]]}, {"site": "In", "mean": 3.43, "tensor": [[2.76, 0, 0], [0, 3.89, 1.46], [0, 1.43, 3.62]]}, {"site": "Hf", "mean": 5.31, "tensor": [[6.91, 0, 1.32], [0, 3.79, 0], [0.85, 0, 5.22]]}, {"site": "S1", "mean": -2.64, "tensor": [[-3.38, 0, 0], [0, -2.44, -0.27], [0, -0.23, -2.09]]}, {"site": "S2", "mean": -2.28, "tensor": [[-1.97, 0, -0.27], [0, -2.0, 0], [-0.2, 0, -2.88]]}]}, "ground_state": {"method": "r²SCAN", "program": "dft", "energy_above_hull_meV_per_atom": 17, "magnetic_order": "none"}, "notes_on_the_results": {"notes": ["The DFT code puts the error of ε∞ from its k-points at 0.088, or 1.3% of its mean, which is within the 5% that we allow.", "Where the gap without exact exchange is narrow or closed, as it is here, HSE06's electronic permittivity can be far off."]}, "run_times": {"this_property": ["HSE06 single point (14 atoms, 3×3×3 k-mesh): 26 s on 16 vCPUs (Intel Xeon).", "HSE06 DFPT permittivity and Born charges with their ground state (14 atoms, 3×3×3 k-mesh, 6×6×6 k-mesh for the field's response in a reduced basis, 2×2×2 k-mesh for the exact exchange in that response): 24 min on 32 vCPUs (Intel Xeon).", "Together these used 13 vCPU-hours."]}}